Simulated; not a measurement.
{"formula": "Cs2TlGa3F12", "space_group": "R-3m", "property": "band gap", "method": {"name": "HSE06, without phonons or spin–orbit coupling, but for the values that name the coupling", "program": "dft"}, "notes": ["HSE06's band edges were sought on its k-mesh, at points where the ground state's bands lie at or near their edges, and where its own levels pointed to a narrower gap. So a place that symmetry doesn't fix is usually taken from those bands, and is only rough.", "The change that spin–orbit coupling makes to the gap is from HSE06 made self-consistent with it.", "In our tests on five halides of Tl or Pb, HSE06's gap with the coupling was 0.4 to 1.0 eV narrower than the measured one.", "Coordinates of k are in the reciprocal axes of the conventional cell."], "values": {"band_gap_eV": 6.16, "gap_type": "indirect", "valence_top_at": "near k = (0.28, 0.39, 0.56)", "conduction_bottom_at": "zone-boundary point k = (0, 0, 1.5)", "least_direct_gap_eV": 6.24, "least_direct_gap_at": "zone-boundary point k = (0, 0, 1.5)", "band_gap_with_spin_orbit_eV": 6.04, "least_direct_gap_with_spin_orbit_eV": 6.13}, "structure": {"cell": {"a": 7.369, "c": 18.931}, "sites": [["Cs", "6c", 0, 0, 0.3848], ["Tl", "3a", 0, 0, 0], ["Ga", "9d", 0.5, 0, 0.5], ["F", "18h", 0.1269, 0.8731, 0.1542], ["F", "18h", 0.1454, 0.8546, 0.738]], "relaxed_in": "r²SCAN", "starting_structure": "a calculated one from the Alexandria database"}, "ground_state": {"method": "r²SCAN", "program": "dft", "energy_above_hull_meV_per_atom": 0, "band_gap_eV": 5.31, "band_gap_with_spin_orbit_eV": 5.2, "magnetic_order": "none"}, "notes_on_the_results": {"on_the_method": {"known_error": "In our tests on 19 halides to which it gave over 6 eV, HSE06 was 2 eV narrower than the measured gap on average."}}, "run_times": {"this_property": ["HSE06 single point with band energies, 2 runs (18 atoms, 16 k-points, bands at 3 k-points): 13 to 33 s each on 16 vCPUs (Intel Xeon).", "HSE06+SOC single point with band energies (18 atoms, 16 k-points, bands at 3 k-points): 1.9 min on 32 vCPUs (Intel Xeon).", "Together these used 72 vCPU-minutes."]}}